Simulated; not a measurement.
{"formula": "V5Mo2Cr2", "space_group": "P-1", "property": "magnetic moments under pressure", "method": {"name": "r²SCAN, from cells of slightly less and more volume with the shape and atoms relaxed, at 0 K", "program": "dft", "known_error": "In our tests of r²SCAN on three strongly magnetic metals, the net moment's fall with pressure was within 12% of the measured one in two of them, but three times too small in YFe₂, and in 29 crystals whose d ln m/d ln V was 1 or more, another meta-GGA found no magnetic order in half, and typically differed by a factor of two in the rest."}, "notes": ["The remaining notes are on the crystal's structure and ground state.", "r²SCAN puts the magnetic metals Cr, Fe and Co too low in energy beside many of their compounds, so one that has been made can seem unstable, most of all where that element is among its competing phases."], "caution": "Some of these results are doubtful; see the notes after them.", "values": {"log_moment_slope_with_log_volume": null, "hydrostatic_bulk_modulus_GPa": 129}, "structure": {"cell": {"a": 2.624, "b": 6.504, "c": 7.274, "alpha": 99.83, "beta": 89.71, "gamma": 96.98}, "sites": [["V", "1a", 0, 0, 0], ["V", "2i", 0.1026, 0.3311, 0.5514], ["V", "2i", 0.4458, 0.3285, 0.2267], ["Mo", "2i", 0.2215, 0.6726, 0.1159], ["Cr", "2i", 0.3367, 0.9955, 0.6592]], "relaxed_in": "r²SCAN", "starting_structure": "a calculated one from the Alexandria database"}, "ground_state": {"method": "r²SCAN", "program": "dft", "energy_above_hull_meV_per_atom": 75, "magnetic_order": "antiferromagnetic"}, "notes_on_the_results": {"notes": ["With 2% less and more volume (steps of 0.02 in ln V), and the shape and atoms relaxed, in the same magnetic order, the pressure changes by +2.35 and −2.81 GPa, which is a bulk modulus of 129 GPa. Each 1% of volume changes a by −0.22%, b by 0.77% and c by 0.39%, and the angles too.", "The integral of the spin density's size, which is 0.64 μB per atom, changes by −37.52% when squeezed and by +20.12% when stretched. Those make no single slope, as where the spin state changes. The squeezed side alone gives a d ln m/d ln V of 18.76 and the stretched side 10.06, and neither counts as a result.", "Its elastic constants give a hydrostatic bulk modulus of 137 GPa instead, so the modulus and any slopes are rough.", "The remaining notes are on the crystal's structure and ground state.", "Only some starts reach its moments, and DFT often gives such a metal moments that the real one lacks, so this one's may not be real."]}, "run_times": {"this_property": ["r²SCAN relaxation in a fixed cell, 11 runs (18 atoms, 420 k-points, spin-polarised): from 2.0 min (5 steps) to 5.0 min (4 steps) on 16 vCPUs, summing to 37 min."]}}